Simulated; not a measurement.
{"formula": "Hf2Fe3Ge", "space_group": "R-3m", "property": "relaxed structure and formation energy", "method": {"name": "r²SCAN", "program": "dft", "known_error": "On magnetic metals in our tests, it missed measured formation enthalpies by 0.08 eV per atom and volumes by 2% on average. Its competing phases and elements may have used any of our builds. Put on one zero, their energies agreed within 0.13 meV per atom in nine of ten, but about one magnetic run in fifty ended in another state."}, "notes": ["A learned potential took the relaxation's first steps, and DFT finished it. No distortion of lower symmetry was looked for, except any that an order of spins or orbitals brings, so the crystal may be unstable against one.", "The values with spin–orbit coupling rest on a further run, with no atom moved and the spins started along c. All the others leave it out.", "The hull is built from a list of measured and predicted phases of these elements, in the same method. Most of those were relaxed by a learned potential and then loosely by DFT, which in a few left the potential's cell as it was.", "In our tests the cohesive energies of 22 transition metals missed by 0.4 eV per atom on average, and a compound carries its elements' errors in proportion.", "The states at the Fermi level are averaged over about 0.1 eV.", "The formation energy is relative to hcp Hf, ferromagnetic bcc Fe and diamond Ge.", "r²SCAN puts the magnetic metals Cr, Fe and Co too low in energy beside many of their compounds, so one that has been made can seem unstable, most of all where that element is among its competing phases. In our tests, the formation energies of CoSb, Co₂P, Zr₂Co, HfCo₂, FeGe, FeSi and Cr₃Si lay about 0.1 to 0.2 eV per atom above measured ones, but those of Pt's alloys with Cr or Fe (CrPt₃, FePt, FePt₃ and Fe₃Pt) lay about as far below.", "r²SCAN can give a metal moments that are too large, or that the real one lacks, and can choose the wrong order."], "values": {"formation_energy_eV_per_atom": -0.366, "energy_above_hull_meV_per_atom": 40, "cohesive_energy_eV_per_atom": 5.47, "band_gap_eV": 0.0, "states_at_fermi_level_per_eV_per_atom": 0.39, "unenhanced_sommerfeld_coefficient_mJ_per_K2_per_mol_of_atoms": 0.92, "density_g_per_cm3": 11.3, "volume_Å3_per_atom": 14.62, "magnetic_order": "ferromagnetic", "kind_of_order_is_decided_in_this_method": true, "net_moment_μB_per_formula_unit": 4.46, "formation_energy_with_spin_orbit_eV_per_atom": -0.37, "band_gap_with_spin_orbit_eV": 0.0, "states_at_fermi_level_with_spin_orbit_per_eV_per_atom": 0.4, "dimensions_of_bonding": 3, "is_polar": false, "nearest_neighbours_Å": {"Fe–Fe": 2.48, "Fe–Ge": 2.51, "Hf–Fe": 2.9}, "neighbours": {"Hf": "9 Fe (6 at 2.90 and 3 at 2.98 Å), 3 Ge at 2.92 Å and 4 Hf (1 at 3.01 and 3 at 3.07 Å)", "Fe": "4 Fe at 2.48 Å, 2 Ge at 2.51 Å and 6 Hf (4 at 2.90 and 2 at 2.98 Å) [icosahedron]", "Ge": "6 Fe at 2.51 Å and 6 Hf at 2.92 Å [icosahedron]"}, "lowest_mixture_of_other_formulas": [{"formula": "HfFe2", "space_group": "Fd-3m", "share_of_atoms": 0.5, "formation_energy_eV_per_atom": -0.256, "structure_is_from": "the Materials Project"}, {"formula": "HfFeGe", "space_group": "Pnma", "share_of_atoms": 0.5, "formation_energy_eV_per_atom": -0.557, "structure_is_from": "our own calculations"}], "energy_above_that_mixture_meV_per_atom": 40}, "structure": {"cell": {"a": 4.959, "c": 12.36}, "sites": [["Hf", "6c", 0, 0, 0.3782], ["Fe", "9d", 0.5, 0, 0.5], ["Ge", "3a", 0, 0, 0]], "relaxed_in": "r²SCAN", "before_relaxation": {"source": "a calculated one from the Alexandria database", "space_group": "R-3m", "cell": {"a": 4.942, "c": 12.196}, "sites": [["Hf", "6c", 0, 0, 0.3784], ["Fe", "9d", 0.5, 0, 0.5], ["Ge", "3a", 0, 0, 0]]}}, "notes_on_the_results": {"notes": ["Another structure of this formula, one built by analogy with a form of Zr₂Fe₃Ge, in space group P6_3/mmc, lies 30 meV per atom below the crystal. That structure has a formation energy of −0.396 eV per atom and 14.6 Å³ per atom, and is listed with 12 atoms in its primitive cell. On its own mesh of k-points, that structure's gap is zero in r²SCAN."]}, "run_times": {"relaxation_and_ground_state": ["The learned potential PET-OMat, first guess at the structure, which DFT may not use (6 atoms): 9 s on 4 vCPUs (AMD EPYC).", "r²SCAN single point, 5 runs (6 atoms, spin-polarised): from 18 s (5×5×5 k-mesh) to 41 s (400 k-points, light settings) on 4 vCPUs (Intel Xeon), summing to 2.6 min.", "r²SCAN relaxation, 4 runs (spin-polarised): from 12 s (6 atoms, 432 k-points, 6 steps) to 49 s (12 atoms, 256 k-points, 5 steps) on 16 vCPUs (Intel Xeon), summing to 1.8 min.", "r²SCAN single point, 10 runs: from 7 s (6 atoms, 7×7×7 k-mesh, light settings) to 51 s (6 atoms, 7×7×7 k-mesh, spin-polarised, light settings) on 4 vCPUs (Intel Xeon), summing to 3.9 min.", "r²SCAN single point, 9 runs (spin-polarised): from 9 s (12 atoms, 200 k-points, light settings) to 37 s (24 atoms, 256 k-points) on 16 vCPUs, summing to 3.2 min.", "r²SCAN single point with band energies (6 atoms, 1,024 k-points, bands at 247 k-points, spin-polarised): 27 s on 16 vCPUs (Intel Xeon).", "r²SCAN single point with density of states (6 atoms, 6×6×6 k-mesh, 12×12×12 k-mesh for the density of states, spin-polarised): 41 s on 4 vCPUs (Intel Xeon).", "r²SCAN+SOC single point with density of states (6 atoms, 6×6×6 k-mesh, 12×12×12 k-mesh for the density of states): 35 s on 16 vCPUs (Intel Xeon).", "Together these used 2.1 vCPU-hours."]}}